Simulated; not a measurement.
{"series": "Competing phases: rutile TiO₂ with 1 M for Ti and 1 interstitial H in 16 formula units, in the lowest arrangement found, stress-free", "what_changes": "M", "about": "These values are gathered from the members' own records, and the series may have further members that aren't given here. A pair of members is compared in the methods that have both. The methods disagree on it if two put it in opposite orders, each by more than any stated margin, and it's otherwise too close to tell if one is within that margin. Signs are counted likewise. A percentage is null where the mean size is within the margin. Agreement between methods doesn't show that they're right.", "quantities": [{"quantity": "the anatase phase's energy over the rutile one's, in meV per formula unit", "methods_and_checks": ["DFT in VASP at 0 K, in small ordered cells, from structures that the learned potential PET-MAD proposed. Each functional has its own relaxations, but for HSE06, which is on the r²SCAN+rVV10 structures. Of the checks against measurements that bear on such cells, r²SCAN+rVV10 passed none and missed 1, as the members' records say. A doped cell is one arrangement in one shape of cell, either of which can decide the sign of a change. Every method here puts undoped anatase, brookite and α-PbO₂-type TiO₂ below rutile, though all three are measured to lie above it."], "members": [{"member": "Al", "r²SCAN+rVV10": 9.9, "PBEsol": -45.6, "LDA": -18.5, "HSE06": -75.2}, {"member": "B", "r²SCAN+rVV10": 19.3, "PBEsol": -36.9, "LDA": -11.3, "HSE06": -61.5}, {"member": "Bi", "r²SCAN+rVV10": 18.3, "PBEsol": -40.0, "LDA": -8.2, "HSE06": -76.2}, {"member": "Dy", "r²SCAN+rVV10": 7.3, "PBEsol": -50.8, "LDA": -22.2, "HSE06": -83.0}, {"member": "Er", "r²SCAN+rVV10": 7.7, "PBEsol": -50.4, "LDA": -22.6, "HSE06": -81.4}, {"member": "Ga", "r²SCAN+rVV10": 18.0, "PBEsol": -39.0, "LDA": -11.2, "HSE06": -67.7}, {"member": "Gd", "r²SCAN+rVV10": 7.5, "PBEsol": -50.4, "LDA": -20.8, "HSE06": -84.2}, {"member": "In", "r²SCAN+rVV10": 22.0, "PBEsol": -36.3, "LDA": -7.7, "HSE06": -66.3}, {"member": "La", "note": "The rutile cell is partly rebuilt, since its framework has 2 bonds that the ideal phase lacks. ", "r²SCAN+rVV10": -2.4, "PBEsol": -58.8, "LDA": -26.5, "HSE06": -99.2}, {"member": "Lu", "r²SCAN+rVV10": 8.2, "PBEsol": -49.6, "LDA": -22.3, "HSE06": -79.8}, {"member": "Nd", "note": "The rutile cell is partly rebuilt, since its framework has 2 bonds that the ideal phase lacks. ", "r²SCAN+rVV10": 5.3, "PBEsol": -52.3, "LDA": -19.9, "HSE06": -89.7}, {"member": "Sc", "r²SCAN+rVV10": 6.6, "PBEsol": -50.7, "LDA": -23.7, "HSE06": -79.7}, {"member": "Y", "r²SCAN+rVV10": 8.3, "PBEsol": -49.9, "LDA": -21.7, "HSE06": -80.8}], "agreement": {"margin": 1.5, "all methods": {"on_each_member's_sign": {"agree": 1, "disagree": 12}, "on_each_pair's_order": {"agree": 49, "disagree": 10, "too_close_to_tell": 19}}, "PBEsol against r²SCAN+rVV10": {"on_each_member's_sign": {"agree": 1, "disagree": 12}, "on_each_pair's_order": {"agree": 57, "disagree": 0, "too_close_to_tell": 21}, "mean_difference": -57.4, "mean_absolute_difference_as_percent_of_the_mean_size": 530.3, "mean_absolute_difference_in_changes_between_members_as_percent_of_their_mean_size": 13.2}, "LDA against r²SCAN+rVV10": {"on_each_member's_sign": {"agree": 1, "disagree": 12}, "on_each_pair's_order": {"agree": 53, "disagree": 4, "too_close_to_tell": 21}, "mean_difference": -28.7, "mean_absolute_difference_as_percent_of_the_mean_size": 264.6, "mean_absolute_difference_in_changes_between_members_as_percent_of_their_mean_size": 30.1}, "HSE06 against r²SCAN+rVV10": {"on_each_member's_sign": {"agree": 1, "disagree": 12}, "on_each_pair's_order": {"agree": 56, "disagree": 1, "too_close_to_tell": 21}, "mean_difference": -89.3, "mean_absolute_difference_as_percent_of_the_mean_size": 824.4, "mean_absolute_difference_in_changes_between_members_as_percent_of_their_mean_size": 67.3}}}]}